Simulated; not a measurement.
{"formula": "Y6AsP3S2", "space_group": "C2/m", "property": "relaxed structure and formation energy", "method": {"name": "r²SCAN", "program": "dft", "known_error": "On compounds other than oxides and halides in our tests, it missed measured formation enthalpies by 0.06 eV per atom and volumes by 1.6% on average. Its competing phases and elements may have used any of our builds. Put on one zero, their energies agreed within 0.13 meV per atom in nine of ten, but about one magnetic run in fifty ended in another state."}, "notes": ["A learned potential took the relaxation's first steps, and DFT finished it. No distortion of lower symmetry was looked for, except any that an order of spins or orbitals brings, so the crystal may be unstable against one.", "The hull is built from a list of measured and predicted phases of these elements, in the same method. Most of those were relaxed by a learned potential and then loosely by DFT, which in a few left the potential's cell as it was.", "In our tests the cohesive energies of 22 transition metals missed by 0.4 eV per atom on average, and a compound carries its elements' errors in proportion.", "The states at the Fermi level are averaged over about 0.1 eV.", "A label such as Y1 counts that element's sites, in the structure's order.", "The formation energy is relative to hcp Y (ferromagnetic in r²SCAN, unlike the real metal; the moments lower that metal by about 40 meV per Y atom), black As (not its usual form), black P (measured enthalpies usually start from red P or else from white P, which lies higher) and orthorhombic S₈.", "Our list of phases has no other structure of this formula, so none was compared."], "values": {"formation_energy_eV_per_atom": -2.057, "energy_above_hull_meV_per_atom": 6, "cohesive_energy_eV_per_atom": 5.69, "band_gap_eV": 0.0, "states_at_fermi_level_per_eV_per_atom": 0.25, "unenhanced_sommerfeld_coefficient_mJ_per_K2_per_mol_of_atoms": 0.58, "density_g_per_cm3": 4.68, "volume_Å3_per_atom": 22.65, "magnetic_order": "none", "dimensions_of_bonding": 3, "is_polar": false, "nearest_neighbours_Å": {"Y–P": 2.79, "Y–S": 2.84, "Y–As": 2.85}, "neighbours": {"Y1": "3 P at 2.79 Å and 3 S (1 at 2.84 and 2 at 2.85 Å) [YP₃S₃ octahedron]", "Y2": "3 P (1 at 2.79 and 2 at 2.81 Å), 1 As at 2.86 Å and 2 S at 2.88 Å [YP₃AsS₂ octahedron]", "Y3": "3 P (2 at 2.80 and 1 at 2.82 Å), 2 As at 2.85 Å and 1 S at 2.88 Å [YP₃As₂S octahedron]", "As": "6 Y (4 at 2.85 and 2 at 2.86 Å)", "P1 and P2": "6 Y at 2.79 to 2.82 Å", "S": "6 Y (1 at 2.84, 2 at 2.85 and 3 at 2.88 Å)"}, "shortest_distances_of_other_pairs_Å": {"Y–Y": 3.91}, "lowest_mixture_of_other_formulas": [{"formula": "Y3P2S", "space_group": "Immm", "share_of_atoms": 0.667, "formation_energy_eV_per_atom": -2.08, "structure_is_from": "OQMD"}, {"formula": "Y4As3S", "space_group": "I4/mmm", "share_of_atoms": 0.222, "formation_energy_eV_per_atom": -1.969, "structure_is_from": "Alexandria"}, {"formula": "Y2PS", "space_group": "R-3m", "share_of_atoms": 0.111, "formation_energy_eV_per_atom": -2.142, "structure_is_from": "the Materials Project"}], "energy_above_that_mixture_meV_per_atom": 6}, "structure": {"cell": {"a": 17.447, "b": 3.999, "c": 8.008, "beta": 103.37}, "sites": [["Y", "4i", 0.1645, 0, 0.5883], ["Y", "4i", 0.1683, 0, 0.0783], ["Y", "4i", 0.4986, 0, 0.2537], ["As", "2a", 0, 0, 0], ["P", "2c", 0, 0, 0.5], ["P", "4i", 0.3326, 0, 0.168], ["S", "4i", 0.3318, 0, 0.6637]], "relaxed_in": "r²SCAN", "before_relaxation": {"source": "a calculated one from the Alexandria database", "space_group": "C2/m", "cell": {"a": 17.473, "b": 4.007, "c": 8.012, "beta": 103.43}, "sites": [["Y", "4i", 0.1644, 0, 0.5882], ["Y", "4i", 0.1686, 0, 0.0784], ["Y", "4i", 0.4987, 0, 0.2545], ["As", "2a", 0, 0, 0], ["P", "2c", 0, 0, 0.5], ["P", "4i", 0.3328, 0, 0.168], ["S", "4i", 0.3317, 0, 0.6638]]}}, "notes_on_the_results": {"notes": ["Through its 3 P and 3 S, Y1 shares edges with 12 Y, and corners with 6 Y (Y–P/S–Y 179 to 180°). Through its 1 As, 3 P and 2 S, Y2 shares edges with 12 Y, and corners with 6 Y (Y–P/As/S–Y 179 to 180°). Through its 2 As, 3 P and 1 S, Y3 shares edges with 12 Y, and corners with 6 Y (Y–P/As/S–Y 179 to 180°).", "No lower state came from starting with parallel spins."]}, "run_times": {"relaxation_and_ground_state": ["The learned potential PET-MAD, first guess at the structure, which DFT may not use (12 atoms): 13 s on 4 vCPUs (AMD EPYC).", "r²SCAN single point, 2 runs (12 atoms): 15 s (36 k-points, spin-polarised) and 15 s (135 k-points, light settings) on 4 vCPUs (AMD EPYC).", "r²SCAN single point, 3 runs (12 atoms): from 9 s (135 k-points, spin-polarised, light settings) to 13 s (405 k-points) on 16 vCPUs (AMD EPYC), summing to 31 s.", "r²SCAN relaxation, 2 runs (12 atoms, 4 steps): 11 s (160 k-points) and 19 s (405 k-points) on 16 vCPUs (AMD EPYC).", "r²SCAN single point with band energies (12 atoms, 200 k-points, bands at 239 k-points): 16 s on 16 vCPUs (AMD EPYC).", "Together these used 23 vCPU-minutes."]}}